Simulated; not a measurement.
{"formula": "TaNi4B2", "space_group": "Cmmm", "property": "Bader charges", "method": {"name": "r²SCAN, with Bader's analysis of the density", "program": "our DFT code", "known_error": "In our tests on over 100 crystals, our DFT code's and VASP's mean charges of an element differed by 0.01 e in the median, and by about 0.3 e at most, in perchlorates, where our DFT code's match a calculation with all the electrons."}, "notes": ["A Bader charge is not an oxidation state: in a salt it's usually smaller, and in an alloy it also counts how the atoms share the space.", "Our own script averages the atoms' charges, and gives any maximum of the density on a bond between two like atoms of a non-metal or metalloid to those atoms.", "Electrons between the atoms, as in an electride, count as an atom's unless the density has a maximum there.", "The values leave out spin–orbit coupling."], "caution": "The crystal's structure or ground state is in some doubt; see the notes after the results.", "structure": {"cell": {"a": 3.356, "b": 12.194, "c": 3.353}, "sites": [["Ta", "2a", 0, 0, 0], ["Ni", "4i", 0, 0.3267, 0], ["Ni", "4j", 0, 0.1735, 0.5], ["B", "4j", 0, 0.4285, 0.5]], "relaxed_in": "r²SCAN", "starting_structure": "a calculated one from the Alexandria database"}, "values": {"mean_charges_e": {"Ta": 1.73, "Ni": -0.13, "B": -0.61}, "mean_basin_volumes_Å3": {"Ta": 11.7, "Ni": 10.2, "B": 8.2}}, "ground_state": {"method": "r²SCAN", "program": "our DFT code", "energy_above_hull_meV_per_atom": 69, "magnetic_order": "ferromagnetic", "kind_of_order_is_decided_in_this_method": false}, "notes_on_the_results": {"notes": ["The remaining notes are on the crystal's structure and ground state.", "The magnetic order is undecided, since the lowest states are too close to rank with confidence. DFT often gives a metal weak moments that the real one lacks, so this one's may not be real."]}, "run_times": {"this_property": ["Our DFT code, r²SCAN single point with Bader charges (7 atoms, 1,280 k-points, spin-polarised): 55 s on 16 vCPUs (AMD EPYC)."]}}